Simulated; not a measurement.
{"formula": "CaRh4B4", "space_group": "P4_2/n", "property": "relaxed structure and formation energy", "method": {"name": "r²SCAN", "program": "dft", "known_error": "On alloys and other crystals with few anions or none in our tests, it missed measured formation enthalpies by 0.05 eV per atom and volumes by 1.5% on average. Its competing phases and elements may have used any of our builds. Put on one zero, their energies agreed within 0.13 meV per atom in nine of ten, but about one magnetic run in fifty ended in another state."}, "notes": ["A learned potential took the relaxation's first steps, and DFT finished it. No distortion of lower symmetry was looked for, except any that an order of spins or orbitals brings, so the crystal may be unstable against one.", "The hull is built from a list of measured and predicted phases of these elements, in the same method. Most of those were relaxed by a learned potential and then loosely by DFT, which in a few left the potential's cell as it was.", "In our tests the cohesive energies of 22 transition metals missed by 0.4 eV per atom on average, and a compound carries its elements' errors in proportion.", "The states at the Fermi level are averaged over about 0.1 eV.", "The formation energy is relative to fcc Ca, fcc Rh and α-rhombohedral B.", "Our list of phases has no other structure of this formula, so none was compared."], "structure": {"origin_choice": 2, "cell": {"a": 7.433, "c": 4.03}, "sites": [["Ca", "2a", 0.25, 0.25, 0.25], ["Rh", "8g", 0.1007, 0.6352, 0.1401], ["B", "8g", 0.0429, 0.9128, 0.1414]], "relaxed_in": "r²SCAN", "before_relaxation": {"source": "a calculated one from the Alexandria database", "space_group": "P4_2/n", "origin_choice": 2, "cell": {"a": 7.47, "c": 4.07}, "sites": [["Ca", "2a", 0.25, 0.25, 0.25], ["Rh", "8g", 0.1011, 0.6344, 0.1391], ["B", "8g", 0.0451, 0.9143, 0.1398]]}}, "values": {"formation_energy_eV_per_atom": -0.576, "energy_above_hull_meV_per_atom": 11, "cohesive_energy_eV_per_atom": 5.98, "band_gap_eV": 0.0, "states_at_fermi_level_per_eV_per_atom": 0.38, "unenhanced_sommerfeld_coefficient_mJ_per_K2_per_mol_of_atoms": 0.89, "density_g_per_cm3": 7.38, "volume_Å3_per_atom": 12.37, "magnetic_order": "none", "dimensions_of_bonding": 3, "is_polar": false, "nearest_neighbours_Å": {"B–B": 1.84, "Rh–B": 2.11, "Ca–B": 2.95}, "neighbours": {"Ca": "12 B (4 at 2.95, 4 at 2.97 and 4 at 3.50 Å) and 8 Rh (4 at 3.10 and 4 at 3.16 Å)", "Rh": "5 B (4 at 2.11 to 2.14 and 1 at 2.67 Å), 6 Rh (1 at 2.75, 1 at 2.80 and 4 at 2.82 Å) and 2 Ca at 3.10 and 3.16 Å", "B": "1 B at 1.84 Å, 5 Rh (4 at 2.11 to 2.14 and 1 at 2.67 Å) and 3 Ca (1 at 2.95, 1 at 2.97 and 1 at 3.50 Å)"}, "lowest_mixture_of_other_formulas": [{"formula": "Ca3Rh8B6", "space_group": "Fmmm", "share_of_atoms": 0.567, "formation_energy_eV_per_atom": -0.698, "structure_is_from": "the Materials Project"}, {"formula": "RhB", "space_group": "P6_3/mmc", "share_of_atoms": 0.356, "formation_energy_eV_per_atom": -0.435, "structure_is_from": "the Materials Project"}, {"formula": "CaB6", "space_group": "Pm-3m", "share_of_atoms": 0.078, "formation_energy_eV_per_atom": -0.477, "structure_is_from": "the Materials Project"}], "energy_above_that_mixture_meV_per_atom": 11}, "notes_on_the_results": {"notes": ["The relaxed crystal is itself among the listed phases, one from Alexandria.", "No lower state came from starting with parallel spins."]}, "run_times": {"relaxation_and_ground_state": ["The learned potential PET-MAD, first guess at the structure, which DFT may not use (18 atoms): 11 s on 4 vCPUs (Intel Xeon).", "r²SCAN single point, 4 runs (18 atoms): from 10 s (54 k-points, spin-polarised) to 27 s (400 k-points) on 4 vCPUs, summing to 61 s.", "r²SCAN single point (18 atoms, 160 k-points, spin-polarised, light settings): 10 s on 16 vCPUs (AMD EPYC).", "r²SCAN relaxation (18 atoms, 180 k-points, 6 steps): 24 s on 4 vCPUs (Intel Xeon 6975P-C).", "r²SCAN single point with band energies (18 atoms, 192 k-points, bands at 163 k-points): 3 s on one H100 GPU.", "Together these used 9.1 vCPU-minutes and 3 s of an H100."]}}